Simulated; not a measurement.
{"formula": "MgCo2RhC", "space_group": "P4/mmm", "property": "relaxed structure and formation energy", "method": {"name": "r²SCAN", "program": "dft", "known_error": "On magnetic metals in our tests, it missed measured formation enthalpies by 0.08 eV per atom and volumes by 2% on average. Its competing phases and elements may have used any of our builds. Put on one zero, their energies agreed within 0.13 meV per atom in nine of ten, but about one magnetic run in fifty ended in another state."}, "notes": ["A learned potential took the relaxation's first steps, and DFT finished it. No distortion of lower symmetry was looked for, except any that an order of spins or orbitals brings, so the crystal may be unstable against one.", "The hull is built from a list of measured and predicted phases of these elements, in the same method. Most of those were relaxed by a learned potential and then loosely by DFT, which in a few left the potential's cell as it was.", "In our tests the cohesive energies of 22 transition metals missed by 0.4 eV per atom on average, and a compound carries its elements' errors in proportion.", "The states at the Fermi level are averaged over about 0.1 eV.", "Our list of phases has no other structure of this formula, so none was compared.", "r²SCAN puts the magnetic metals Cr, Fe and Co too low in energy beside many of their compounds, so one that has been made can seem unstable, most of all where that element is among its competing phases. In our tests, the formation energies of CoSb, Co₂P, Zr₂Co, HfCo₂, FeGe, FeSi and Cr₃Si lay about 0.1 to 0.2 eV per atom above measured ones, but those of Pt's alloys with Cr or Fe (CrPt₃, FePt, FePt₃ and Fe₃Pt) lay about as far below.", "r²SCAN can give a metal moments that are too large, or that the real one lacks, and can choose the wrong order."], "structure": {"cell": {"a": 3.814, "c": 4.025}, "sites": [["Mg", "1a", 0, 0, 0], ["Co", "2e", 0, 0.5, 0.5], ["Rh", "1c", 0.5, 0.5, 0], ["C", "1d", 0.5, 0.5, 0.5]], "relaxed_in": "r²SCAN", "before_relaxation": {"source": "a calculated one from the Alexandria database", "space_group": "P4/mmm", "cell": {"a": 3.794, "c": 4.071}, "sites": [["Mg", "1a", 0, 0, 0], ["Co", "2e", 0, 0.5, 0.5], ["Rh", "1c", 0.5, 0.5, 0], ["C", "1d", 0.5, 0.5, 0.5]]}}, "values": {"formation_energy_eV_per_atom": -0.086, "energy_above_hull_meV_per_atom": 101, "cohesive_energy_eV_per_atom": 4.93, "band_gap_eV": 0.0, "states_at_fermi_level_per_eV_per_atom": 0.36, "unenhanced_sommerfeld_coefficient_mJ_per_K2_per_mol_of_atoms": 0.84, "density_g_per_cm3": 7.29, "volume_Å3_per_atom": 11.71, "magnetic_order": "antiferromagnetic", "kind_of_order_is_decided_in_this_method": true, "net_moment_μB_per_formula_unit": 0.0, "dimensions_of_bonding": 3, "is_polar": false, "nearest_neighbours_Å": {"Co–C": 1.91, "Rh–C": 2.01, "Mg–Rh": 2.7}, "neighbours": {"Mg": "4 Rh at 2.70 Å and 8 Co at 2.77 Å [cuboctahedron]", "Co": "2 C at 1.91 Å (180° apart), 4 Co at 2.70 Å, 4 Mg at 2.77 Å and 4 Rh at 2.77 Å", "Rh": "2 C at 2.01 Å (180° apart), 4 Mg at 2.70 Å and 8 Co at 2.77 Å", "C": "4 Co at 1.91 Å and 2 Rh at 2.01 Å [CCo₄Rh₂ octahedron]"}, "shortest_distances_of_other_pairs_Å": {"Mg–Mg": 3.81, "Rh–Rh": 3.81}, "lowest_mixture_of_other_formulas": [{"formula": "MgRh", "space_group": "Pm-3m", "share_of_atoms": 0.4, "formation_energy_eV_per_atom": -0.467, "structure_is_from": "the Materials Project"}, {"formula": "Co", "share_of_atoms": 0.4}, {"formula": "C", "share_of_atoms": 0.2}], "energy_above_that_mixture_meV_per_atom": 101}, "notes_on_the_results": {"notes": ["The formation energy is relative to hcp Mg, ferromagnetic fcc Co (lower in r²SCAN than its usual form), fcc Rh and graphite."]}, "run_times": {"relaxation_and_ground_state": ["The learned potential PET-OMat, first guess at the structure, which DFT may not use (5 atoms): 7 s on 4 vCPUs (Intel Xeon).", "r²SCAN single point, 14 runs: from 6 s (5 atoms, 588 k-points, light settings) to 58 s (20 atoms, 160 k-points, spin-polarised, light settings) on 4 vCPUs (Intel Xeon), summing to 5.2 min.", "r²SCAN single point, 2 runs (spin-polarised): 14 s (10 atoms, 720 k-points) and 21 s (20 atoms, 192 k-points, light settings) on 16 vCPUs (Intel Xeon).", "r²SCAN relaxation (5 atoms, 640 k-points, spin-polarised, 6 steps): 32 s on 4 vCPUs (Intel Xeon).", "r²SCAN relaxation, 2 runs (10 atoms, spin-polarised): 15 s (7×7×7 k-mesh, 6 steps) and 27 s (726 k-points, 5 steps) on 16 vCPUs (Intel Xeon).", "r²SCAN single point with band energies (10 atoms, 726 k-points, bands at 175 k-points, spin-polarised): 15 s on 16 vCPUs (Intel Xeon).", "Together these used 48 vCPU-minutes."]}}